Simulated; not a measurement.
{"formula": "ZrSnGe", "space_group": "Cmcm", "property": "Mössbauer parameters", "of": {"nucleus": "119Sn"}, "method": {"name": "r²SCAN", "program": "dft", "known_error": "In our tests its isomer shifts missed 27 measured ones by 0.12 mm/s on average, and its splittings were typically a quarter off, and too large for tin(II)."}, "notes": ["The parameters are for atoms at rest. Velocities are for the γ ray of 23.87 keV. The splitting has the sign of eQVzz, for the excited level's tabulated quadrupole moment Q of −132 mb (Stone, IAEA, INDC(NDS)-0833, 2021).", "The isomer shift is against CaSnO₃ or SnO₂, from the density at the nucleus by a straight line that is fitted to the measured shifts of 27 sites. How well it ranks similar crystals hasn't been tested.", "Spin–orbit coupling is left out, which can move the gradients at and beside Sn. In our tests it moved some heavy elements' by next to nothing, and Bi's in Bi₂Se₃ by over half.", "The remaining notes are on the crystal's structure and ground state.", "r²SCAN puts grey tin, the reference for Sn, about 0.1 eV per atom too far below white tin, the metal (against the real difference in Mehl et al., arXiv:2010.07168). So a metal's formation energy can be about 0.1 eV too high for each Sn atom, as our fit to measured intermetallics also finds, with a wide scatter. That changes its energy above the hull only where elemental Sn is a competing phase."], "values": {"sites": {"Sn": {"isomer_shift_mm_per_s": 1.85, "quadrupole_splitting_mm_per_s": 1.09, "Vzz_1e21_V_per_m2": -13.2, "asymmetry": 0.06, "Vzz_axis": "along b"}}}, "structure": {"cell": {"a": 4.026, "b": 15.438, "c": 3.979}, "sites": [["Zr", "4c", 0, 0.0969, 0.25], ["Sn", "4c", 0, 0.7497, 0.25], ["Ge", "4c", 0, 0.4429, 0.25]], "relaxed_in": "r²SCAN", "starting_structure": "a calculated one from the Alexandria database"}, "ground_state": {"method": "r²SCAN", "program": "dft", "energy_above_hull_meV_per_atom": 99, "magnetic_order": "none"}, "notes_on_the_results": {"notes": ["By Löwdin's projections, Sn's valence shell holds 1.30 s and 2.75 p electrons, of which the p orbital along the axis of Vzz holds 1.07 electrons, and the two across it 0.84 each on average. These counts move charge from anions to cations, so they compare only between sites with like neighbours, and to about 0.03 electron. In our tests such counts followed large changes of a gradient, but not always those of about 10%. In a few test crystals an s electron was worth about +3.6 mm/s of shift, and a p electron −0.4."]}, "run_times": {"this_property": ["r²SCAN single point with electric field gradients, 2 runs (6 atoms): 13 s (3,234 k-points) and 15 s (1,584 k-points) on 16 vCPUs.", "r²SCAN single point (6 atoms, 672 k-points): 12 s on 4 vCPUs (AMD EPYC).", "Together these used 8.3 vCPU-minutes."]}}